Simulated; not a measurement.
{"formula": "Zr4ON3F5", "space_group": "P2_1/c", "property": "relaxed structure and formation energy", "method": {"name": "r²SCAN", "program": "dft", "known_error": "On oxides and halides in our tests, it missed measured formation enthalpies by 0.07 eV per atom and volumes by 1% on average. Its competing phases and elements may have used any of our builds. Put on one zero, their energies agreed within 0.13 meV per atom in nine of ten, but about one magnetic run in fifty ended in another state."}, "notes": ["A learned potential took the relaxation's first steps, and DFT finished it. No distortion of lower symmetry was looked for, except any that an order of spins or orbitals brings, so the crystal may be unstable against one.", "The hull is built from a list of measured and predicted phases of these elements, in the same method. Most of those were relaxed by a learned potential and then loosely by DFT, which in a few left the potential's cell as it was.", "In our tests the cohesive energies of 22 transition metals missed by 0.4 eV per atom on average, and a compound carries its elements' errors in proportion.", "A label such as Zr1 counts that element's sites, in the structure's order.", "Our list of phases has no other structure of this formula, so none was compared.", "The relaxed crystal is itself among the listed phases, one from the Materials Project.", "The gap in r²SCAN is typically 20 to 30% too narrow, by our tests."], "structure": {"cell": {"a": 5.148, "b": 5.37, "c": 21.549, "beta": 90.31}, "sites": [["Zr", "4e", 0.1867, 0.2099, 0.1279], ["Zr", "4e", 0.1903, 0.7338, 0.75], ["Zr", "4e", 0.1982, 0.733, 0.5007], ["Zr", "4e", 0.1989, 0.2169, 0.3717], ["O", "4e", 0.0154, 0.0372, 0.5601], ["N", "4e", 0.0295, 0.0373, 0.938], ["N", "4e", 0.0408, 0.0049, 0.6856], ["N", "4e", 0.0435, 0.0056, 0.8123], ["F", "4e", 0.424, 0.1216, 0.2515], ["F", "4e", 0.4313, 0.6277, 0.6514], ["F", "4e", 0.4355, 0.6388, 0.8506], ["F", "4e", 0.452, 0.1182, 0.0477], ["F", "4e", 0.4755, 0.1215, 0.4488]], "relaxed_in": "r²SCAN", "before_relaxation": {"source": "a calculated one from the Materials Project", "space_group": "P2_1/c", "cell": {"a": 5.151, "b": 5.37, "c": 21.542, "beta": 90.26}, "sites": [["Zr", "4e", 0.1868, 0.2127, 0.1279], ["Zr", "4e", 0.1906, 0.7298, 0.75], ["Zr", "4e", 0.1976, 0.7332, 0.5008], ["Zr", "4e", 0.1992, 0.2196, 0.3716], ["O", "4e", 0.0144, 0.0354, 0.5602], ["N", "4e", 0.0292, 0.0357, 0.9379], ["N", "4e", 0.0415, 0.0014, 0.6856], ["N", "4e", 0.0441, 0.0021, 0.8122], ["F", "4e", 0.4231, 0.1262, 0.2516], ["F", "4e", 0.4312, 0.6235, 0.6517], ["F", "4e", 0.4352, 0.6354, 0.8502], ["F", "4e", 0.4523, 0.12, 0.0477], ["F", "4e", 0.4766, 0.1229, 0.4484]]}}, "values": {"formation_energy_eV_per_atom": -3.213, "energy_above_hull_meV_per_atom": 0, "cohesive_energy_eV_per_atom": 6.63, "band_gap_eV": 2.83, "gap_is_direct": false, "least_direct_gap_eV": 2.97, "density_g_per_cm3": 5.78, "volume_Å3_per_atom": 11.45, "magnetic_order": "none", "dimensions_of_bonding": 3, "is_polar": false, "nearest_neighbours_Å": {"Zr–N": 2.06, "Zr–O": 2.11, "Zr–F": 2.13}, "neighbours": {"Zr1": "3 N (1 at 2.10, 1 at 2.11 and 1 at 2.24 Å), 3 F (1 at 2.16 and 2 at 2.26 Å) and 1 O at 2.18 Å [1 more F at 2.96 Å]", "Zr2": "4 N at 2.12 to 2.21 Å and 4 F (2 at 2.13 to 2.26 and 2 at 2.53 to 2.55 Å)", "Zr3": "2 N at 2.06 and 2.16 Å, 2 O at 2.11 and 2.28 Å and 4 F (2 at 2.14 to 2.18 and 2 at 2.50 to 2.77 Å)", "Zr4": "3 N (1 at 2.11, 1 at 2.12 and 1 at 2.13 Å), 3 F (1 at 2.14, 1 at 2.24 and 1 at 2.31 Å) and 1 O at 2.29 Å [1 more F at 2.89 Å]", "O": "4 Zr at 2.11 to 2.29 Å", "N1, N2 and N3": "4 Zr at 2.06 to 2.24 Å", "F1": "2 Zr at 2.13 and 2.26 Å (144° apart)", "F2 and F4": "3 Zr at 2.14 to 2.53 Å", "F3": "3 Zr (1 at 2.16, 1 at 2.31 and 1 at 2.55 Å)", "F5": "3 Zr (1 at 2.14, 1 at 2.24 and 1 at 2.77 Å, the nearest two 142° apart)"}, "shortest_distances_of_other_pairs_Å": {"Zr–Zr": 3.23}, "lowest_mixture_of_other_formulas": [{"formula": "ZrNF", "space_group": "P2_1/c", "share_of_atoms": 0.692, "formation_energy_eV_per_atom": -2.839, "structure_is_from": "the Materials Project"}, {"formula": "ZrF4", "space_group": "P2_1/c", "share_of_atoms": 0.192, "formation_energy_eV_per_atom": -4.045, "structure_is_from": "the Materials Project"}, {"formula": "ZrO2", "space_group": "P2_1/c", "share_of_atoms": 0.115, "formation_energy_eV_per_atom": -3.742, "structure_is_from": "the Materials Project"}], "energy_above_that_mixture_meV_per_atom": -38}, "notes_on_the_results": {"notes": ["Through their 1 O, 3 N and 3 F, Zr1 and Zr4 each share edges with 6 Zr, and corners with 6 Zr. Through its 4 N and 4 F, Zr2 shares edges with 6 Zr, and corners with 6 Zr. Through its 2 O, 2 N and 4 F, Zr3 shares edges with 8 Zr, and corners with 4 Zr.", "The formation energy is relative to ω-Zr (lower in r²SCAN than its usual form), O₂ molecules, N₂ molecules and F₂ molecules.", "No moments survive from a start with parallel spins.", "The band gap is indirect, from Γ to the zone-boundary point k = (0.5, 0, 0). The least direct gap lies at the zone-boundary point k = (0.5, 0, 0). Here k is in the reciprocal axes of the conventional cell."]}, "run_times": {"relaxation_and_ground_state": ["The learned potential PET-MAD, first guess at the structure, which DFT may not use (52 atoms): 20 s on 4 vCPUs (AMD EPYC).", "r²SCAN single point, 2 runs (52 atoms): 17 s (18 k-points, spin-polarised) and 20 s (64 k-points) on 16 vCPUs (AMD EPYC).", "r²SCAN relaxation (52 atoms, 18 k-points, 6 steps): 18 s on 16 vCPUs (AMD EPYC).", "r²SCAN single point with band energies, 2 runs (52 atoms, 18 k-points): 25 s (bands at 28 k-points) and 29 s (bands at 50 k-points) on 16 vCPUs (AMD EPYC).", "Together these used 30 vCPU-minutes."]}}